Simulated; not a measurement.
{"formula": "CsNdO2", "space_group": "P6_3/mmc", "property": "dielectric response", "method": {"name": "r²SCAN perturbation theory, at 0 K", "program": "our DFT code", "known_error": "In our tests against measurements, in r²SCAN, electronic permittivities of main-group and closed-shell compounds were typically 4% too high (65 crystals), and static ones under 20 were 4% off (85, mostly measured at room temperature); in oxides with 4f in the core, three electronic ones were within 7% and four static ones under 30 were 1 to 22% off."}, "notes": ["The indices and the reflectance, at normal incidence, hold well below the gap and above the vibrations, and the polarisability is by Clausius and Mossotti's relation. A single permittivity is a mean over directions, and the single index and the reflectance follow from the mean electronic permittivity. The principal indices are listed lowest first, and the birefringence is their spread.", "Tensors have x along a and y in the plane of a and b, and a Born tensor is that of the atom at its site's listed position, with a row for each direction of the field.", "The listed frequencies are harmonic, at Γ and transverse, with each degenerate set given once. Stability away from Γ wasn't calculated.", "The remaining notes are on the crystal's structure and ground state.", "Nd is calculated as trivalent, with its 4f electrons held in the core, so their moment and levels are left out. Its PAW file is pslibrary's, regenerated with an added f projector that was set by agreement with VASP.", "The gap in r²SCAN is usually too narrow, but the 4f levels that are left out, above all Pr's and Tb's, can really lie inside a wide gap, and make the real one narrower still."], "caution": "The crystal's structure or ground state is in some doubt; see the notes after the results.", "values": {"static_permittivity": 18.7, "electronic_permittivity": 3.9, "ionic_permittivity": 14.8, "refractive_index": 1.97, "principal_refractive_indices": [1.922, 2.001, 2.001], "birefringence": 0.079, "reflectance_below_the_gap": 0.107, "electronic_polarisability_Å3_per_formula_unit": 9.51, "static_permittivity_tensor": [[20.6, 0, 0], [0, 20.6, 0], [0, 0, 15.0]], "electronic_permittivity_tensor": [[4.0, 0, 0], [0, 4.0, 0], [0, 0, 3.7]], "born_charges_e": [{"site": "Cs", "mean": 1.35, "tensor": [[1.09, 0, 0], [0, 1.09, 0], [0, 0, 1.87]]}, {"site": "Nd", "mean": 3.93, "tensor": [[4.44, 0, 0], [0, 4.44, 0], [0, 0, 2.91]]}, {"site": "O", "mean": -2.64, "tensor": [[-2.77, 0, 0], [0, -2.77, 0], [0, 0, -2.39]]}], "infrared_active_frequencies_cm-1": [57, 113, 202, 283], "permittivity_that_each_adds": [0.13, 2.06, 10.9, 1.7], "other_optical_frequencies_cm-1": [35, 44, 93, 104, 200, 328, 329, 440, 441, 451], "highest_polar_longitudinal_frequency_cm-1": 456}, "structure": {"cell": {"a": 3.684, "c": 13.791}, "sites": [["Cs", "2c", "1/3", "2/3", 0.25], ["Nd", "2a", 0, 0, 0], ["O", "4f", "1/3", "2/3", 0.5855]], "relaxed_in": "r²SCAN", "starting_structure": "a measured one from the Crystallography Open Database"}, "ground_state": {"method": "r²SCAN", "program": "our DFT code", "energy_above_hull_meV_per_atom": 0, "magnetic_order_without_4f_moments": "none"}, "notes_on_the_results": {"notes": ["Of the 14.8 that the ions add to the mean permittivity, 10.9 comes from the vibration at 202 cm⁻¹ (kinetic energy 86% O and 14% Nd), 2.06 from that at 113 cm⁻¹ (55% Cs, 26% Nd and 19% O) and 1.70 from that at 283 cm⁻¹ (71% O and 27% Nd). The lowest vibration that adds 0.1 or more is at 57 cm⁻¹ (57% Cs and 40% Nd), and adds 0.13. The polar vibrations' mean frequency, weighted by what each adds and taken over inverse squares, is 174 cm⁻¹.", "The lowest optical vibration's kinetic energy is 85% Nd and 15% O, and the highest one's 87% O and 13% Nd.", "The structure's symmetry forbids piezoelectricity.", "The remaining notes are on the crystal's structure and ground state.", "Only estimates put some other structures of this formula higher, so one may still be lower. They rest partly on a stored DFT result in VASP's r²SCAN, shifted by a fit to the scale of our DFT code's r²SCAN, and partly on a structure that a learned potential relaxed, and DFT didn't."]}, "run_times": {"this_property": ["Our DFT code, r²SCAN DFPT Γ-point phonons, permittivity and Born charges with their ground state (8 atoms, 72 k-points, 72-point k-mesh for the field's response in a reduced basis, 200-point k-mesh for the sum of the electric susceptibility): 2.3 min on 4 vCPUs (AMD EPYC)."]}}